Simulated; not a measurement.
{"formula": "NiRhZn3", "space_group": "Cmcm", "property": "optical response and colour of a metal", "method": {"name": "r²SCAN", "program": "dft", "known_error": "In our tests on 21 metals, its reflectance near 633 nm missed the measured one by 4 percentage points in the median, but by 19 to 28 in copper, TiN and AuAl₂, and in an earlier test by 38 in VN."}, "notes": ["The spectrum is that of independent particles, without local fields or spin–orbit coupling. The free electrons' damping isn't calculated, but taken as 0.1 eV. The transitions between bands are smeared by 0.1 eV, and their lifetimes, which would smooth peaks and dips, are left out.", "A reflectance is a flat surface's at normal incidence, and the colour is that of its mirror reflection in daylight. They and ε are means over polarisations. The film is free-standing and has that mean ε, and the sunlight is AM1.5G. The sphere is far smaller than the wavelength, and a value for a range is a mean over photon energy.", "The lowest plasmon is taken as the first energy at which ε₁ rises through zero with an ε₂ under 2, or under 5 if that zero is sharp. The strongest peak of energy loss can lie far higher. Over 8 eV ε₁ often grazes zero, so the plasmon can be many eV wide, and another zero could have counted. Its energy hasn't been tested against measurement."], "values": {"unscreened_plasma_energy_of_free_electrons_eV": 4.64, "least_unscreened_plasma_energy_over_polarisations_eV": 4.49, "polarisation_of_plasmon_and_onset": "none, as they are those of the mean ε", "lowest_plasmon_eV": 13.8, "interband_onset_eV": null, "reflectance_percent": {"450 nm": 50, "550 nm": 57, "633 nm": 57, "650 nm": 58}, "permittivity_at_633_nm": {"ε1": -5.1, "ε2": 18}, "interband_ε2": {"0.5 eV": 62, "0.75 eV": 42, "1 eV": 31, "1.25 eV": 32, "1.5 eV": 25, "2 eV": 17, "3 eV": 9.3, "5 eV": 8.4}, "plasmonic_quality_−ε1/ε2_at_633_nm": 0.29, "colour_CIELAB": {"L*": 80, "a*": -1, "b*": 6, "C*": 6}, "sunlight_absorbed_by_an_opaque_piece_percent": 39, "daylight_through_a_10_nm_film_percent": 27, "width_of_hyperbolic_range_eV": 0.0, "absorption_of_a_small_sphere_in_water_um2_per_um3": {"400 to 700 nm": 20, "700 to 1350 nm": 5.4}, "mean_interband_ε2_from_800_to_2500_nm": 37}, "structure": {"cell": {"a": 4.123, "b": 15.041, "c": 4.123}, "sites": [["Ni", "4c", 0, 0.151, 0.25], ["Rh", "4c", 0, 0.3491, 0.25], ["Zn", "4c", 0, 0.5533, 0.25], ["Zn", "4c", 0, 0.7498, 0.25], ["Zn", "4c", 0, 0.9449, 0.25]], "relaxed_in": "r²SCAN", "starting_structure": "a calculated one from the Alexandria database"}, "ground_state": {"method": "r²SCAN", "program": "dft", "energy_above_hull_meV_per_atom": 50, "magnetic_order": "none"}, "notes_on_the_results": {"notes": ["The free electrons' plasma energy is 4.64 eV (4.5 along a, 4.6 along b and 4.8 along c). The mean ε₁ first rises through zero at 3.36 eV, but with an ε₂ of 8.6 that is too damped to count as a plasmon. The lowest zero that is sharp, or has little loss, is the plasmon at 13.80 eV.", "Up to 8 eV, the mean ε₂ of the transitions between bands has a local peak of 11 at 4.2 eV. It is already over 1 at 0.3 eV, the lowest energy that is looked at, so no onset is given. A clear window, in which it stays under 1 just above the plasmon, is looked for only where the plasmon lies under 5 eV.", "At 633 nm, by axis, ε is −2.5 + 17i along a, −11 + 21i along b and −2.1 + 15i along c. Depending on the polarisation, it reflects 54% along a, 66% along b and 52% along c, a contrast of 14 points.", "Between 0.5 and 5 eV, a small sphere of it in water absorbs with its most prominent peak at 3.70 eV, where its cross-section for each volume is 38 μm² per μm³ and ε is −0.62 + 6.9i for the polarisation that absorbs most. By 5 eV that cross-section has risen further, to 58. The sphere's plasmon needs ε₁ near −3.5 and a small ε₂.", "From 3.04 eV to 3.75 eV, ε₁ is negative for one polarisation and positive for another, and that is the widest of several such stretches. But to count as hyperbolic it has to be larger in size than ε₂ in both, and no such range is 0.05 eV wide. Within that stretch it comes nearest at 3.48 eV, where ε is 1.6 + 8.6i along a, −2.2 + 8.0i along b and 2.0 + 9.0i along c."]}, "run_times": {"this_property": ["r²SCAN single point with independent-particle optics (10 atoms, 512 k-points, 256-point k-mesh for the optics, 135 bands, k·p interpolation between the k-points): 2.2 min on 4 vCPUs (AMD EPYC)."]}}